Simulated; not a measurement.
{"formula": "Ca3PtSn5", "space_group": "P-62m", "property": "electric field gradients and quadrupole couplings", "method": {"name": "r²SCAN", "program": "our DFT code", "known_error": "In our tests on 74 crystals, 83 quadrupole couplings of various elements lay typically 10% from the measured ones, and within 25% four times in five, though small ones can be far off."}, "notes": ["The gradients are for atoms at rest. Vzz is the tensor's principal value of largest size. A coupling is the size of eQVzz/h, for the isotope's tabulated quadrupole moment Q (Stone, IAEA, INDC(NDS)-0833, 2021). A site's number counts its element's sites in the structure's order. The gradients are calculated with harder PAW data than usual, which can change the gradients at elements other than Pt by about a tenth.", "Spin–orbit coupling is left out, which can move the gradients at and beside Pt and Sn. In our tests it moved some heavy elements' by next to nothing, and Bi's in Bi₂Se₃ by over half.", "The gradient at Pt is what is left of large parts that cancel. In our repeats of gradients over 0.3 × 10²¹ V/m² that passed our other checks, our DFT code's and VASP's sizes differed by over a quarter at 3 of 36 sites of Pd and 12 of 55 of Pt."], "caution": "Some of these results are doubtful; see the notes after them.", "structure": {"cell": {"a": 7.788, "c": 4.475}, "sites": [["Ca", "3f", 0.3927, 0, 0], ["Pt", "1a", 0, 0, 0], ["Sn", "2d", "1/3", "2/3", 0.5], ["Sn", "3g", 0.7656, 0, 0.5]], "relaxed_in": "r²SCAN", "starting_structure": "a calculated one from the Alexandria database"}, "values": {"sites": {"Ca": {"Vzz_1e21_V_per_m2": 0.47, "asymmetry": 0.03, "isotope": "43Ca", "quadrupole_coupling_size_MHz": 0.464, "highest_NQR_line_MHz": 0.099}, "Sn1": {"Vzz_1e21_V_per_m2": -28.4, "asymmetry": 0.0}, "Sn2": {"Vzz_1e21_V_per_m2": -11.9, "asymmetry": 0.34}}}, "ground_state": {"method": "r²SCAN", "program": "our DFT code", "energy_above_hull_meV_per_atom": 46, "magnetic_order": "none"}, "notes_on_the_results": {"notes": ["At Pt, a coarser mesh of k-points changes the gradient by 5%.", "By Löwdin's projections, Pt's d orbitals hold 9.09 electrons, and dxy + dx²−y² − (dxz + dyz)/2 − dz² is +0.14, with z along the axis of Vzz. These counts move charge from anions to cations, so they compare only between sites with like neighbours, and to about 0.03 electron. A positive imbalance makes Vzz more positive, but uneven p orbitals, which aren't counted, often outweigh it.", "At Ca, Sn1 and Sn2, a coarser mesh of k-points may change the gradient by up to a quarter, or by 0.04 × 10²¹ V/m² where it is small."]}, "run_times": {"this_property": ["Our DFT code, r²SCAN single point with electric field gradients (9 atoms, 2,178 k-points, 800 eV cutoff): 76 s on 16 vCPUs (AMD EPYC).", "Our DFT code, r²SCAN single point with electric field gradients (9 atoms, 896 k-points, 800 eV cutoff): 2.0 min on 4 vCPUs (AMD EPYC).", "Our DFT code, r²SCAN single point (9 atoms, 539 k-points): 36 s on 4 vCPUs (AMD EPYC).", "Together these used 31 vCPU-minutes."]}}